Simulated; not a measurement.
{"material": "amorphous SiO₂/largely crystalline HfO₂ with an oxide layer of 50% Gd and 50% Sc, at 3.6×10¹⁴ cations/cm²", "family": "thinner and thicker dipole layers between amorphous silica and largely crystalline hafnia", "design": {"dopant": "Gd", "codopant": "Sc", "share": 50, "cations": 4}, "added_cations_1e14_per_cm2": {"Gd": 1.81, "Sc": 1.81}, "method": "Learned potentials made this structure. NEP89 quenched the two films, and PET-MAD relaxed them, and then, with every mass set to 25 u, melted the middle of the stack at 5000 K, held it at 3200 K for 4.5 ps, cooled it to 1400 K in 9 ps and then to 100 K, and relaxed it. r²SCAN in VASP at 420 eV (PAW, Γ point, dipole correction) then relaxed it for up to 12 steps, towards 0.12 eV/Å. Atoms tagged 0 stayed where the potentials put them, and those tagged 2 moved as one body. A threshold shift is the vacuum step of a blank, which is the same stack with a layer of HfO₂, less this stack's. The learned potential is poor for open 4f shells, so it melted Y in place of Gd, and only the DFT relaxation tells the two apart. There Gd is trivalent, with its 4f electrons held in the core, so their levels are left out of the gap. Our DFT code has no PAW file of Eu, Gd or Yb with 4f in the core, so VASP calculated these cells. The undoped ones are our DFT code's. The blank's layer has as many cations as this one. What HSE06 adds to the blank is taken from a blank with eight. No cell was tested for whether bonds still join the silica to the hafnia.", "check_against_measurements": "At this dose the method failed its check. With La, Al and Y, mean shifts from the blank were 0.165 V off, where predicting no shift gives 0.166, though the three came out in the measured order. From the stack with no layer, which wasn't the check's zero, they were 0.05 V off. The measured values were interpolated or scaled from other doses, and the other elements and quantities are unchecked at this one. Measured with Gd alone, in other stacks: about −0.35 V from a cap of unknown dose, though +0.11 V without the gate's silicon overlayer (Caraveo-Frescas et al., Applied Physics Letters, 2012). Measured with Sc alone, in other stacks: −0.05 V for a whole film of its oxide, with fixed charge taken out (Adachi et al., ECS Transactions 11(4), 157, 2007).", "limits": "There is no silicon channel, gate metal or fixed charge, and the layer was put at the interface by hand. The potentials have no explicit long-range electrostatics. PET-MAD's energies favour large dipoles more than r²SCAN's do, so it probably exaggerates differences between layers. The slab's free faces can set its gap. The melt's height is fixed by an assumed volume for each oxide, which the added thickness mostly repeats.", "note": "This is one small glass. Its step scatters from glass to glass by 0.6 to 1.2 V, depending on the layer, so only the mean of many is a prediction. A state's shares are of its weight inside VASP's PAW spheres, and another division would give other shares.", "zero_of_the_shifts": "The blank only adds HfO₂ to HfO₂, which should shift nothing, yet its vacuum step lies 0.21 ± 0.05 V from that of the stack with no layer, for an unknown cause. So the zero of these shifts is unsure by about that much, and those from the blank were mostly more negative than the measured ones. This layer's mean shift is negative from the blank and positive from the stack with no layer, so the calculation doesn't show which way it moves a threshold.", "threshold_shift_of_all_cells_V": {"mean": -0.132, "standard_error": 0.083, "cells": 128, "mean_from_the_stack_with_no_layer": 0.081}, "r2SCAN": {"vacuum_step_hafnia_less_silica_eV": 0.125, "slab_gap_eV": 2.698, "highest_filled_state_shares": {"O": 0.91, "Si": 0.0, "Hf": 0.09, "Sc": 0.0, "Gd": 0.0}, "lowest_empty_state_shares": {"O": 0.5, "Si": 0.24, "Hf": 0.01, "Sc": 0.25, "Gd": 0.01}, "threshold_shift_V": -1.944, "largest_force_left_eV_per_angstrom": 0.262, "dopants": {"Gd": {"effective_coordination_number": 5.31, "oxygen_bond_angstrom": 2.296, "share_of_its_oxygens_on_Si": 0.67, "share_of_its_oxygens_on_Hf": 0.75}, "Sc": {"effective_coordination_number": 4.82, "oxygen_bond_angstrom": 2.082, "share_of_its_oxygens_on_Si": 0.27, "share_of_its_oxygens_on_Hf": 0.82}}, "Si_O_Si_bridges": 39, "oxygens_on_one_Si": 17, "O_O_bonds": 0}, "structure_from_the_learned_potentials": {"cell_angstrom": [10.5, 10.5, 28.0], "elements": "O O O Si O O Si Si O O O O O O Si O O Si Si O O O Si O O Si Si Si Si O O O Si Si O O O O O O O O O Si O Si O O O O O O Si Si Si O Si O Si O Si O O Si O Si Si O O O O O O O Hf Hf O O O Hf O O O Hf O Hf Hf O O O O Hf O Hf O O Hf O Hf O Hf O O Hf O Hf O O O O O O Hf O O O O Hf Hf Hf O O O O O Hf O Hf O O O Hf Hf Hf O O Hf O Hf O O O O O O O O Sc Gd O O O Sc Gd", "tags": "0101010001001100011110011111000000101000011100110011001110000000111100112121111221111222211111112111122221221222211122112221111212112112212211211111111111", "positions_angstrom": [[1.491, 1.993, 8.781], [4.072, 2.882, 17.859], [9.067, 2.102, 5.276], [8.489, 5.055, 12.517], [9.126, 8.83, 7.433], [3.86, 6.684, 12.193], [10.117, 4.784, 8.157], [3.852, 3.66, 6.444], [1.049, 8.034, 7.5], [9.133, 6.275, 11.616], [8.272, 7.332, 5.433], [5.706, 0.946, 8.002], [7.295, 2.117, 9.782], [0.325, 10.131, 9.02], [5.2, 6.271, 7.059], [8.322, 10.027, 5.238], [3.523, 3.583, 8.005], [0.574, 0.982, 9.844], [3.137, 2.979, 16.534], [1.6, 2.449, 16.382], [6.909, 8.806, 11.975], [2.605, 4.09, 5.532], [10.39, 8.672, 8.436], [1.359, 0.74, 11.246], [1.323, 6.066, 11.22], [8.408, 2.222, 11.005], [6.242, 9.411, 10.63], [1.479, 7.867, 13.999], [1.323, 4.971, 5.907], [8.034, 4.657, 5.629], [4.728, 7.453, 6.053], [4.507, 6.543, 8.506], [7.152, 0.854, 8.754], [3.943, 8.838, 6.349], [2.746, 7.899, 10.11], [4.949, 4.838, 6.355], [10.17, 4.902, 9.722], [9.481, 3.463, 7.453], [6.614, 1.457, 5.557], [8.233, 0.871, 7.535], [0.058, 4.29, 5.167], [7.326, 9.975, 9.567], [5.286, 0.132, 11.119], [4.008, 7.929, 9.144], [1.112, 4.947, 7.535], [1.286, 8.006, 5.887], [9.759, 1.796, 10.194], [3.52, 2.677, 10.534], [4.82, 10.1, 5.922], [6.773, 6.34, 7.32], [1.852, 6.276, 14.282], [10.2, 7.648, 9.682], [9.26, 3.594, 5.836], [5.319, 1.043, 6.412], [2.834, 2.763, 9.155], [8.674, 3.644, 11.695], [1.225, 1.036, 12.906], [9.29, 6.03, 7.518], [9.034, 8.709, 5.809], [0.013, 8.662, 5.159], [8.076, 6.075, 6.436], [2.578, 8.879, 5.499], [1.52, 6.485, 5.41], [8.101, 0.973, 5.912], [9.445, 5.115, 13.87], [2.497, 7.169, 11.544], [10.344, 6.299, 10.578], [8.58, 5.998, 17.496], [3.565, 8.89, 7.928], [4.25, 2.17, 6.016], [5.35, 8.321, 9.915], [7.994, 1.162, 12.139], [6.8, 5.473, 22.134], [6.792, 3.989, 18.804], [4.088, 5.71, 22.234], [1.504, 8.54, 18.066], [1.342, 0.13, 18.688], [1.988, 6.56, 19.117], [3.022, 4.497, 15.903], [4.205, 1.807, 22.274], [8.112, 0.358, 22.276], [1.272, 2.621, 13.126], [10.348, 7.634, 18.92], [9.832, 10.044, 15.525], [5.247, 1.1, 13.59], [6.87, 7.4, 21.448], [1.306, 3.666, 20.665], [5.167, 7.423, 22.667], [10.386, 3.59, 22.254], [6.977, 2.594, 16.42], [10.432, 8.07, 14.462], [0.423, 5.444, 18.163], [3.978, 1.778, 15.714], [6.867, 10.461, 13.231], [8.169, 1.394, 20.009], [5.455, 9.113, 14.156], [9.463, 9.18, 22.069], [5.014, 6.832, 15.392], [0.404, 1.888, 17.958], [1.677, 8.265, 12.451], [8.077, 3.954, 17.38], [7.929, 8.158, 22.841], [8.215, 6.283, 20.303], [9.078, 5.21, 21.828], [5.596, 2.057, 20.841], [9.38, 6.614, 15.506], [2.619, 2.217, 21.192], [4.799, 5.497, 20.419], [0.971, 9.516, 16.472], [2.234, 5.123, 21.671], [2.883, 0.099, 22.433], [8.388, 9.114, 20.359], [6.29, 3.979, 20.686], [7.608, 7.058, 14.798], [3.271, 9.414, 19.968], [2.748, 8.539, 14.824], [10.162, 6.87, 22.314], [4.078, 9.037, 21.904], [5.504, 1.636, 17.243], [4.837, 9.118, 18.531], [4.536, 3.757, 22.748], [5.396, 0.118, 22.394], [7.923, 3.397, 21.732], [0.128, 0.28, 13.785], [6.457, 8.078, 17.97], [8.411, 7.713, 18.655], [1.558, 3.813, 18.651], [9.29, 1.902, 21.611], [9.625, 1.094, 16.728], [0.111, 0.452, 22.221], [9.593, 3.411, 18.379], [3.999, 10.305, 14.808], [6.732, 0.217, 20.768], [3.183, 6.636, 15.932], [1.087, 6.829, 16.752], [2.782, 7.45, 22.13], [1.592, 0.321, 20.7], [5.763, 0.401, 18.834], [1.198, 6.928, 20.922], [5.703, 8.871, 20.501], [0.315, 1.895, 20.126], [10.455, 5.237, 20.237], [0.74, 8.896, 21.037], [8.817, 8.453, 16.703], [10.177, 4.737, 16.224], [6.937, 5.283, 12.72], [3.435, 8.072, 17.453], [4.083, 1.341, 11.985], [5.754, 6.929, 13.25], [7.81, 10.049, 14.887], [5.063, 10.112, 16.592], [2.753, 0.471, 13.277], [6.71, 8.456, 15.876], [0.982, 4.168, 14.565]]}, "structure_after_r2SCAN": {"cell_angstrom": [10.5, 10.5, 28.0], "elements": "O O O Si O O Si Si O O O O O O Si O O Si Si O O O Si O O Si Si Si Si O O O Si Si O O O O O O O O O Si O Si O O O O O O Si Si Si O Si O Si O Si O O Si O Si Si O O O O O O O Hf Hf O O O Hf O O O Hf O Hf Hf O O O O Hf O Hf O O Hf O Hf O Hf O O Hf O Hf O O O O O O Hf O O O O Hf Hf Hf O O O O O Hf O Hf O O O Hf Hf Hf O O Hf O Hf O O O O O O O O Sc Gd O O O Sc Gd", "tags": "0101010001001100011110011111000000101000011100110011001110000000111100112121111221111222211111112111122221221222211122112221111212112112212211211111111111", "positions_angstrom": [[1.491, 1.993, 8.781], [3.86, 2.963, 17.947], [9.067, 2.102, 5.276], [8.41, 5.101, 12.544], [9.126, 8.83, 7.433], [3.761, 6.657, 12.218], [10.117, 4.784, 8.157], [3.852, 3.66, 6.444], [1.049, 8.034, 7.5], [8.981, 6.285, 11.542], [8.272, 7.332, 5.433], [5.706, 0.946, 8.002], [7.29, 2.131, 9.765], [0.31, 10.142, 9.013], [5.2, 6.271, 7.059], [8.322, 10.027, 5.238], [3.523, 3.583, 8.005], [0.542, 1.0, 9.85], [2.954, 3.099, 16.605], [1.406, 2.603, 16.472], [6.862, 8.835, 12.028], [2.605, 4.09, 5.532], [10.39, 8.672, 8.436], [1.294, 0.765, 11.264], [1.203, 6.107, 11.303], [8.378, 2.253, 11.017], [6.198, 9.438, 10.683], [1.386, 7.988, 14.039], [1.323, 4.971, 5.907], [8.034, 4.657, 5.629], [4.728, 7.453, 6.053], [4.507, 6.543, 8.506], [7.152, 0.854, 8.754], [3.943, 8.838, 6.349], [2.674, 7.838, 10.098], [4.949, 4.838, 6.355], [10.168, 4.909, 9.719], [9.481, 3.463, 7.453], [6.614, 1.457, 5.557], [8.233, 0.871, 7.535], [0.058, 4.29, 5.167], [7.27, 9.973, 9.578], [5.312, 0.201, 11.223], [3.959, 7.914, 9.162], [1.112, 4.947, 7.535], [1.286, 8.006, 5.887], [9.728, 1.825, 10.195], [3.498, 2.735, 10.554], [4.82, 10.1, 5.922], [6.773, 6.34, 7.32], [1.739, 6.404, 14.379], [10.171, 7.654, 9.673], [9.26, 3.594, 5.836], [5.319, 1.043, 6.412], [2.831, 2.772, 9.164], [8.614, 3.676, 11.726], [1.199, 1.105, 12.92], [9.29, 6.03, 7.518], [9.034, 8.709, 5.809], [0.013, 8.662, 5.159], [8.076, 6.075, 6.436], [2.578, 8.879, 5.499], [1.52, 6.485, 5.41], [8.101, 0.973, 5.912], [9.395, 5.251, 13.857], [2.412, 7.186, 11.579], [10.258, 6.31, 10.588], [8.525, 6.184, 17.63], [3.565, 8.89, 7.928], [4.25, 2.17, 6.016], [5.237, 8.384, 9.992], [7.938, 1.19, 12.142], [6.561, 5.686, 22.197], [6.593, 4.297, 18.888], [3.849, 5.923, 22.297], [1.349, 8.743, 18.168], [1.086, 0.322, 18.761], [1.764, 6.751, 19.193], [2.864, 4.629, 16.004], [3.966, 2.02, 22.336], [7.873, 0.571, 22.339], [1.267, 2.692, 13.126], [10.174, 7.886, 18.998], [9.754, 10.178, 15.574], [5.199, 1.207, 13.677], [6.63, 7.613, 21.51], [1.067, 3.879, 20.728], [4.927, 7.636, 22.73], [10.147, 3.803, 22.316], [6.774, 2.746, 16.575], [10.332, 8.199, 14.489], [0.209, 5.637, 18.234], [3.78, 1.883, 15.77], [6.782, 10.524, 13.25], [7.931, 1.6, 20.072], [5.38, 9.211, 14.203], [9.223, 9.393, 22.132], [4.818, 6.916, 15.465], [0.179, 2.074, 18.03], [1.634, 8.324, 12.475], [7.844, 4.174, 17.461], [7.69, 8.371, 22.903], [7.976, 6.496, 20.366], [8.839, 5.422, 21.89], [5.356, 2.269, 20.903], [9.308, 6.762, 15.589], [2.38, 2.429, 21.254], [4.559, 5.71, 20.482], [0.867, 9.661, 16.532], [1.995, 5.335, 21.734], [2.644, 0.312, 22.496], [8.148, 9.326, 20.421], [6.051, 4.191, 20.748], [7.485, 7.12, 14.935], [3.037, 9.598, 19.996], [2.637, 8.685, 14.872], [9.922, 7.082, 22.376], [3.838, 9.249, 21.966], [5.295, 1.751, 17.304], [4.667, 9.263, 18.602], [4.296, 3.97, 22.811], [5.157, 0.33, 22.456], [7.684, 3.61, 21.795], [0.117, 0.37, 13.838], [6.323, 8.272, 18.044], [8.251, 7.903, 18.757], [1.303, 3.996, 18.714], [9.05, 2.114, 21.673], [9.504, 1.239, 16.726], [-0.129, 0.665, 22.284], [9.341, 3.56, 18.406], [3.916, 10.395, 14.855], [6.493, 0.43, 20.83], [3.012, 6.763, 16.047], [0.887, 7.001, 16.829], [2.542, 7.663, 22.192], [1.352, 0.533, 20.763], [5.519, 0.566, 18.906], [0.959, 7.14, 20.985], [5.464, 9.084, 20.563], [0.079, 2.108, 20.192], [10.217, 5.444, 20.294], [0.501, 9.109, 21.099], [8.698, 8.605, 16.746], [10.003, 4.903, 16.269], [6.861, 5.299, 12.816], [3.261, 8.223, 17.534], [4.076, 1.45, 12.056], [5.646, 6.974, 13.345], [7.757, 10.149, 14.878], [4.927, 10.226, 16.64], [2.734, 0.536, 13.274], [6.647, 8.615, 15.95], [0.844, 4.245, 14.613]]}, "run_times": ["melt and quench of 2 cells with the learned potential PET-MAD, 64 runs (154 atoms): 2,725 to 5,747 s each on 4 vCPUs (AMD EPYC, Intel Xeon).", "r²SCAN relaxation in VASP, 128 runs (154 atoms): 889 to 4,118 s each on 16 vCPUs (AMD EPYC, Intel Xeon).", "HSE06 single point in VASP, 4 runs (154 atoms): 1,072 to 1,148 s each on 16 vCPUs (AMD EPYC, Intel Xeon)."]}